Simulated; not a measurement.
{"film": "amorphous InGaZnO₄", "defect": "an oxygen vacancy", "method": "Plane-wave PAW DFT in VASP 6.6.1, with the potentials In_d, Ga_d_GW, Zn, O and H, at 450 eV, in a periodic amorphous cell of about 72 metal atoms, made self-consistent at the one k-point (¼, ¼, ¼). Each run begins with a rough one in PBEsol, which in a charged cell gives a BRMIX warning, as it starts from neutral atoms. Every run is a single point at a structure that r²SCAN relaxed in our DFT code, in a cell that a learned potential had quenched. A defect's structure is a minimum from a search about one site. It needn't be the lowest there, nor its charge the stable one. The cell has one defect for about 100 O, and a uniform background cancels any charge. Its O are matched to the perfect film's by the least movement, which also names any vacant site, and a distance from the defect is from the nearest of that site and its H. r²SCAN and LAK are meta-GGAs, and HSE06 is a screened hybrid. A quadrupole coupling, as NMR sees it, is C_Q = eQV_zz/h, where V_zz is the largest principal value in size of the electric field gradient at the nucleus, with the atoms at rest and no spin. η is that tensor's asymmetry, from 0 to 1, and near 1 the sign of C_Q means little. Q is 2.85783 for ²H, −25.58 for ¹⁷O, 772 for ¹¹⁵In, 107 for ⁷¹Ga and 122 for ⁶⁷Zn, in mb (Pyykkö, Mol. Phys. 116, 1328, 2018), the last good to 8%. The cores are frozen, so their polarisation is left out. The atoms described are any H, any hydroxyl's O, the nearest metal to any H on metal and, where electrons are trapped, the nearby metal or pair of metals whose spheres gain most s electrons in r²SCAN. Beside an H, those must also match the metals that hold the electrons in our DFT code. If that leaves no O or no metal, the most changed one is added, which is that within 4 Å whose 1s level the defect moves most, up or down. In, Ga and Zn count as bonded to O within 2.65, 2.35 and 2.5 Å, and to H within 2.45, 2.2 and 2.25, and H to O within 1.3.", "film's_making": "The film is modelled by 8 cubic, periodic and stoichiometric cells of 168 atoms, with no surface and no hydrogen of their own. A learned potential cooled each from a melt, at 10 K/ps from 1,900 to 700 K, at no pressure. r²SCAN relaxed the cells to zero pressure, though a cube keeps a shear stress of about 1 GPa, and aged them: it put a vacancy (neutral, and +2) or a proton at each O, or a hydride beside each metal atom, relaxed, undid that and relaxed again, and kept any form that was over 0.04 eV lower with no O–O or metal–metal bond. A wider search can still find lower ones. A sputtered or ALD film isn't made so, and its structure may differ.", "known_errors": "Against PySCF's r²SCAN with all electrons in 11 small molecules, the gradients at In, Ga and Zn were on average 10 to 12% too small with the usual potentials, and 2 to 4% with semicore ones, which free the next s and p shells. With either they were about 4% too small at O, and 3% too large at H. In four cells of amorphous InGaZnO₄, semicore potentials raised In's by 10%, Ga's by 9% and Zn's by 4%. No value here is corrected for that. In five defects' cells with the usual potentials, a cutoff of 600 eV or four k-points moved an element's in r²SCAN by under 1% on average. No larger cell was tried, and no second code has repeated a film.", "lab_check": "Against seven measured couplings of Zn, Ga and O in crystalline oxides and hydroxides, r²SCAN's median miss was 20%, which misses our bar of 15%, LAK's 20% and HSE06's 18%. r²SCAN's were 20 to 26% too small at three Ga, 43% at the one Zn, and up to 17% too large at three O. With semicore potentials, which we tried afterwards, its median miss was 18%. We found none at In or H, or in a film.", "series": "Quadrupole couplings: oxygen vacancies in amorphous InGaZnO₄", "cell": {"name": "cell 8, site 93", "atoms_with_no_defect": "In24 Ga24 Zn24 O96", "side_Å": 12.92, "film's_density_g/cm³": 5.84}, "charge": "0", "metals_about_the_vacant_site_in_the_perfect_film": "In3Ga", "atoms_within_4_Å_of_the_defect_or_described_below,_by_their_numbers_in_this_cell,_xyz_in_Å": "the vacant site: 0.00 0.00 0.00; O 75: 1.57 -0.66 0.53; In 14: -1.71 -0.13 -0.74; In 0: -0.10 -1.84 0.82; In 1: 2.08 -0.02 -1.31; Ga 30: -0.34 1.95 1.55; O 166: 0.58 2.45 0.00; O 155: -2.05 1.65 0.94; Ga 35: -0.03 2.29 -1.76; O 131: -1.83 1.83 -1.72; O 136: 1.04 1.19 -2.73; O 105: -0.03 0.99 3.09; O 101: -1.66 -1.51 2.37; O 156: 1.11 -1.59 -2.62; O 81: -0.66 -3.17 -0.88; Zn 70: 2.84 -1.10 1.90; O 108: -2.06 -0.96 -2.82; O 94: 1.33 -2.47 2.49; O 72: -3.66 -0.85 -0.50; O 98: 3.58 1.42 -0.99", "about_this_form": ["In r²SCAN this form's highest filled level lies 0.3 to 0.7 eV under the conduction edge. "], "nuclei": [{"nucleus": "¹⁷O of atom 72", "is": "the most changed O within 4 Å", "neighbours_(and_how_many_O_each_metal_has)": "Ga at 1.85 Å (5 O), In at 2.08 Å (4 O), In at 2.10 Å (6 O)", "from_the_defect_Å": 3.79, "in_the_perfect_film": "Ga at 1.97 Å (5 O), In at 2.06 Å (5 O), Ga at 2.17 Å (5 O), In at 2.22 Å (6 O)", "moved_from_there_Å": 0.4, "in_the_perfect_film_in_r²SCAN": {"C_Q_MHz": 2.01, "η": 0.88}, "C_Q_MHz": {"r²SCAN": 3.11, "LAK": 2.73, "HSE06": 3.37}, "η": {"r²SCAN": 0.87, "LAK": 0.97, "HSE06": 0.81}}, {"nucleus": "¹¹⁵In of atom 14", "is": "a metal with a share of the trapped electrons", "neighbours": "O at 2.08, 2.19, 2.27 and 2.47 Å; nearest metal In at 2.82 Å", "from_the_defect_Å": 1.87, "in_the_perfect_film": "O at 2.06, 2.07, 2.14, 2.14 and 2.26 Å; nearest metal Ga at 3.14 Å", "moved_from_there_Å": 0.26, "s_electrons_gained_in_r²SCAN": 0.2, "in_the_perfect_film_in_r²SCAN": {"C_Q_MHz": -225, "η": 0.67}, "C_Q_MHz": {"r²SCAN": -310, "LAK": -330, "HSE06": -330}, "η": {"r²SCAN": 0.53, "LAK": 0.5, "HSE06": 0.51}}, {"nucleus": "¹¹⁵In of atom 0", "is": "a metal with a share of the trapped electrons", "neighbours": "O at 2.06, 2.22, 2.23, 2.29 and 2.53 Å; nearest metal In at 2.82 Å", "from_the_defect_Å": 2.01, "in_the_perfect_film": "O at 2.11, 2.15, 2.19, 2.20, 2.23 and 2.40 Å; nearest metal Zn at 2.97 Å", "moved_from_there_Å": 0.28, "s_electrons_gained_in_r²SCAN": 0.06, "in_the_perfect_film_in_r²SCAN": {"C_Q_MHz": 151, "η": 0.74}, "C_Q_MHz": {"r²SCAN": 160, "LAK": 160, "HSE06": 170}, "η": {"r²SCAN": 0.86, "LAK": 0.8, "HSE06": 0.84}}], "other_atoms_within_4_Å": {"columns": "the atom (and its neighbours), its distance from the defect in Å, C_Q in MHz in the perfect film in r²SCAN, the same here in r²SCAN, LAK and HSE06, and η here in r²SCAN", "rows": ["O 75 (In2Zn, was In2Zn2) 1.79 1.29 4.29 3.84 4.58 0.59", "In 1 (5 O, was 6 O) 2.45 -148 -141 -141 -150 0.53", "Ga 30 (4 O, was 5 O) 2.51 -19.4 -17.2 -17.2 -17.9 0.92", "O 166 (InGa2) 2.51 -3.53 -4.13 -3.99 -4.21 0.73", "O 155 (In2Ga2) 2.80 1.74 -2.33 -2.15 -2.44 0.92", "Ga 35 (4 O) 2.89 -14.3 -11.2 -11.2 -11.5 0.69", "O 131 (InGa2Zn) 3.11 -1.98 -2.03 -1.98 -2.08 0.69", "O 136 (In2GaZn) 3.16 -3.13 2.94 2.70 3.11 0.80", "O 105 (InGaZn) 3.24 -4.22 -4.67 -4.50 -4.81 0.51", "O 101 (In2GaZn) 3.26 -2.94 -2.85 -2.70 -3.00 0.70", "O 156 (In3Ga) 3.26 -2.11 2.12 2.05 2.18 0.86", "O 81 (In2Ga) 3.35 4.78 4.67 4.23 4.97 0.26", "Zn 70 (4 O) 3.59 28.0 23.4 23.9 23.9 0.45", "O 108 (In4) 3.62 -1.82 -1.83 -1.68 -1.88 0.55", "O 94 (InGaZn2) 3.75 3.13 3.00 2.89 3.09 0.43", "O 98 (In2Ga) 3.97 5.67 5.12 4.78 5.38 0.60"]}, "run_times": ["r²SCAN ground state, with core levels and field gradients, in VASP, 2 runs (167 to 168 atoms): 415 to 492 s each on 16 vCPUs (AMD EPYC, Intel Xeon).", "LAK ground state, with core levels and field gradients, in VASP (167 atoms): 554 s on 16 vCPUs (AMD EPYC).", "HSE06 ground state, with core levels and field gradients, in VASP (167 atoms): 1,952 s on 16 vCPUs (Intel Xeon)."]}